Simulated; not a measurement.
{"formula": "Ta4WRu3", "space_group": "I4/mmm", "property": "optical response and colour of a metal", "method": {"name": "r²SCAN", "program": "dft", "known_error": "In our tests on 21 metals, its reflectance near 633 nm missed the measured one by 4 percentage points in the median, but by 19 to 28 in copper, TiN and AuAl₂, and in an earlier test by 38 in VN."}, "notes": ["The spectrum is that of independent particles, without local fields or spin–orbit coupling. The free electrons' damping isn't calculated, but taken as 0.1 eV. The transitions between bands are smeared by 0.1 eV, and their lifetimes, which would smooth peaks and dips, are left out.", "A reflectance is a flat surface's at normal incidence, and the colour is that of its mirror reflection in daylight. They and ε are means over polarisations. The film is free-standing and has that mean ε, and the sunlight is AM1.5G. The sphere is far smaller than the wavelength, and a value for a range is a mean over photon energy.", "The lowest plasmon is taken as the first energy at which ε₁ rises through zero with an ε₂ under 2, or under 5 if that zero is sharp. The strongest peak of energy loss can lie far higher. Over 8 eV ε₁ often grazes zero, so the plasmon can be many eV wide, and another zero could have counted. Its energy hasn't been tested against measurement."], "structure": {"cell": {"a": 4.492, "c": 12.652}, "sites": [["Ta", "8g", 0, 0.5, 0.1242], ["W", "2a", 0, 0, 0], ["Ru", "2b", 0, 0, 0.5], ["Ru", "4e", 0, 0, 0.2544]], "relaxed_in": "r²SCAN", "starting_structure": "a calculated one from the Alexandria database"}, "values": {"unscreened_plasma_energy_of_free_electrons_eV": 4.11, "least_unscreened_plasma_energy_over_polarisations_eV": 3.2, "polarisation_of_plasmon_and_onset": "across c", "lowest_plasmon_eV": 15.97, "interband_onset_eV": null, "reflectance_percent": {"450 nm": 60, "550 nm": 57, "633 nm": 55, "650 nm": 54}, "permittivity_at_633_nm": {"ε1": 17, "ε2": 29}, "interband_ε2": {"0.5 eV": 89, "0.75 eV": 37, "1 eV": 23, "1.25 eV": 21, "1.5 eV": 23, "2 eV": 29, "3 eV": 29, "5 eV": 14}, "colour_CIELAB": {"L*": 80, "a*": -2, "b*": -3, "C*": 4}, "sunlight_absorbed_by_an_opaque_piece_percent": 41, "daylight_through_a_10_nm_film_percent": 12, "width_of_hyperbolic_range_eV": 0.0, "absorption_of_a_small_sphere_in_water_um2_per_um3": {"400 to 700 nm": 7.2, "700 to 1350 nm": 4.6}, "mean_interband_ε2_from_800_to_2500_nm": 32}, "ground_state": {"method": "r²SCAN", "program": "dft", "energy_above_hull_meV_per_atom": 29, "magnetic_order": "none"}, "notes_on_the_results": {"notes": ["The free electrons' plasma energy is 4.11 eV (4.5 across c and 3.2 along c). The plasmon is given for light polarised across c, where the crystal conducts best. That polarisation's ε₁ first rises through zero at 1.14 eV, but with an ε₂ of 22 that is too damped to count as a plasmon. The lowest zero that is sharp, or has little loss, is the plasmon at 15.97 eV.", "Up to 8 eV, the mean ε₂ of the transitions between bands has a local peak of 39 at 2.4 eV. For light polarised across c, the ε₂ of the transitions between bands is already over 1 at 0.3 eV, the lowest energy that is looked at, so no onset is given. A clear window, in which it stays under 1 just above the plasmon, is looked for only where the plasmon lies under 5 eV.", "The absorption of a small sphere of it in water has no strong, clear peak between 0.5 and 5 eV, but rises to 37 μm² per μm³ by 5 eV. The sphere's plasmon needs ε₁ near −3.5 and a small ε₂.", "From 1.04 eV to 1.13 eV, ε₁ is negative for one polarisation and positive for another, and that is the widest of several such stretches. But to count as hyperbolic it has to be larger in size than ε₂ in both, and no such range is 0.05 eV wide. Within that stretch it comes nearest at 1.09 eV, where ε is −2.8 + 23i across c and 3.3 + 24i along c."]}, "run_times": {"this_property": ["r²SCAN single point with independent-particle optics (8 atoms, 512 k-points, 138 bands, k·p interpolation between the k-points): 1.9 min on 4 vCPUs (AMD EPYC)."]}}